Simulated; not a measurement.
{"formula": "WO(AsO4)", "space_group": "C2/c", "property": "magnetic ground state among collinear orders", "method": {"name": "r²SCAN+U (U = 3 eV on W)", "program": "dft", "known_error": "On oxides and halides with a U in our tests, it told rightly whether a magnet has a net moment or is an antiferromagnet in 158 of 184, missed measured ordered moments by 0.3 μB on average, and gave an order to 10 of 11 that really have none. Its competing phases and elements may have used one too. Put on one zero, their energies agreed within 0.13 meV per atom in nine of ten, but about one magnetic run in fifty ended in another state."}, "notes": ["The moments are spins alone, and a site's is that within a sphere whose radius is about 0.4 of its atom's shortest bond. That holds only a third to three quarters of a 4d or 5d ion's spin.", "The values with spin–orbit coupling rest on a further run, with no atom moved and the spins started along c. All the others leave it out.", "The gap in r²SCAN+U may be too narrow, but a U on Mo or W can also open a gap in a crystal that is really a metal.", "The magnetic orders were compared without spin–orbit coupling, which is strong on W, and can change which is lowest.", "A U can give moments to a compound with one d electron that really has none, as it does the metal SrVO₃, and VO₂, whose ions really pair."], "caution": "Some of these results are doubtful; see the notes after them.", "structure": {"cell": {"a": 7.655, "b": 7.488, "c": 7.416, "beta": 120.37}, "sites": [["W", "4a", 0, 0, 0], ["As", "4e", 0, 0.3862, 0.25], ["O", "4e", 0, 0.9478, 0.25], ["O", "8f", 0.0261, 0.259, 0.4499], ["O", "8f", 0.1996, 0.4749, 0.8403]], "relaxed_in": "r²SCAN+U (U = 3 eV on W)", "starting_structure": "a calculated one from the Alexandria database"}, "values": {"magnetic_order": "antiferromagnetic", "kind_of_order_is_decided_in_this_method": true, "net_moment_μB_per_formula_unit": 0.0, "site_moments_μB": {"W": [0.43, -0.43]}, "with_spin_orbit": {"sizes_of_spin_moments_μB": {"W": 0.41}}, "without_it_on_the_same_k_points": {"sizes_of_spin_moments_μB": {"W": 0.43}}, "list_of_orders": [{"order": "spins opposed in none of the W–W pairs at 3.71 Å, all at 5.30 Å and all at 5.35 Å", "energy_meV_per_magnetic_atom": -3.8}, {"order": "the ground state's order (spins opposed in all of the W–W pairs at 3.71 Å, all at 5.30 Å and none at 5.35 Å)", "energy_meV_per_magnetic_atom": -3.3}, {"order": "spins opposed in none of the W–W pairs at 3.71 Å, half at 5.30 Å and half at 5.35 Å", "energy_meV_per_magnetic_atom": -3.1}, {"order": "spins opposed in half of the W–W pairs at 3.71 Å, half at 5.30 Å and none at 5.35 Å", "energy_meV_per_magnetic_atom": -1.3}, {"order": "parallel spins", "energy_meV_per_magnetic_atom": 0}]}, "ground_state": {"method": "r²SCAN+U", "program": "dft", "energy_above_hull_meV_per_atom": 88}, "notes_on_the_results": {"notes": ["By their coarse meshes of k-points, the list's energies can be several meV off.", "Spins are opposed in all of the W–W pairs at 3.71 Å and in all at 5.30 Å. The spins form alternating (001) layers, 3.2 Å apart. The pairs that O bridges at over 140° are W–O–W at 3.71 Å (156°), all opposed.", "This is the lowest state found from ten collinear starts. The list's distances and energies, per W, are from rougher runs with fewer k-points, on the structure relaxed from parallel spins. With the full k-points, and relaxed only where that promised a gain, this state lies 3.3 meV per W below parallel spins. Relaxing this order promised next to no gain, so its structure is the one to which the parallel start relaxed. The order that is lowest in the list has no final run to set against this one, so the pattern of the opposed spins is in doubt. The list leaves out further states, from −0.6 up.", "The electrons with a U may settle in several states, and this is the lowest that a search found in this cell."]}}